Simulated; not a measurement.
{"formula": "Ba3Al2UO8", "space_group": "P-3m1", "property": "effective masses", "method": {"name": "r²SCAN+U without spin–orbit coupling or phonons, as the bare bands' conductivity masses, averaged over each edge's carriers at 300 K", "program": "The DFT code and BoltzTraP2 26.3.1"}, "notes": ["A carrier's mass is the harmonic mean over directions.", "The distance to the next band is the least at one k-point, among the states within 0.1 eV of the edge.", "A density-of-states mass is that of one band with both spins which would hold as many carriers.", "The moments are held in their order, which a real crystal may have lost at 300 K. Another order, even of nearly the same energy, can halve or double a heavy mass.", "Values are capped at 50 mₑ. A heavier mass is only rough, and the interpolation's noise can make it far too light.", "These masses can depend strongly on the U, and with the same U two codes differed by a quarter in one of our tests. Real carriers in such a crystal may hop as small polarons, which are left out.", "In reality an actinide's 5f bands are much changed by spin–orbit coupling and by correlation, which are left out, so the figures for any edge that is made of them are only a rough guide.", "The remaining notes are on the crystal's structure and ground state.", "The ground state's moments on uranium are the spins alone, without the orbital moments that spin–orbit coupling brings. The real moments on uranium, and their order, may be quite different, or they may vanish.", "In our tests on UO₂, CeO₂ and CeF₃, the gap in r²SCAN+U was about 1 to 3 eV too narrow (against the measured gaps in Chen and Kaltsoyannis, J. Phys. Chem. C 126, 11426, 2022; Lukens et al., Chemical Science, 2023; and Itoh et al., Journal of Luminescence, 2009).", "With spin–orbit coupling a gap in r²SCAN+U is usually too narrow, so it needn't be nearer the real one than the gap without.", "r²SCAN+U can choose the wrong magnetic order, or give one to a crystal that really has none."], "caution": "Some of these results are doubtful; see the notes after them.", "values": {"electron_mass_mₑ": 38, "electron_masses_by_direction_mₑ": {"in the ab plane": 30, "along c": "over 50"}, "electron_density_of_states_mass_mₑ": 17, "effective_density_of_conduction_states_at_300_K_per_cm3": 1.8e+21, "conduction_bottom_at": "L", "distance_to_the_next_conduction_band_of_its_spin_eV": 0.0, "distance_to_the_conduction_bottom_of_the_other_spin_eV": 0.61, "hole_mass_mₑ": 6.9, "hole_masses_by_direction_mₑ": {"in the ab plane": 4.6, "along c": "over 50"}, "hole_density_of_states_mass_mₑ": 4.6, "effective_density_of_valence_states_at_300_K_per_cm3": 2.5e+20, "valence_top_at": "A", "distance_to_the_next_valence_band_of_its_spin_eV": 0.3, "distance_to_the_valence_top_of_the_other_spin_eV": 2.0}, "structure": {"cell": {"a": 5.898, "c": 7.549}, "sites": [["Ba", "1a", 0, 0, 0], ["Ba", "2d", "1/3", "2/3", 0.3187], ["Al", "2d", "1/3", "2/3", 0.78], ["U", "1b", 0, 0, 0.5], ["O", "2d", "1/3", "2/3", 0.0062], ["O", "6i", 0.1734, 0.8266, 0.6836]], "relaxed_in": "r²SCAN+U (U = 1 eV on uranium)", "starting_structure": "a calculated one from the Alexandria database"}, "ground_state": {"method": "r²SCAN+U", "program": "dft", "energy_above_hull_meV_per_atom": 52, "magnetic_order": "ferromagnetic", "kind_of_order_is_decided_in_this_method": false}, "notes_on_the_results": {"notes": ["Electrons, whose edge lies at L: 30.5 mₑ in the ab plane and 77 along c, with a harmonic mean of 38.2. Their density-of-states mass, that of one band with both spins which would hold as many carriers as all their valleys do, is 17.3 mₑ. At the edge's own wavevector, the next band of its spin lies 0.11 eV higher. Among the states within 0.1 eV of the edge, that vertical distance falls to zero. The other spin's edge lies about 0.61 eV higher.", "Holes, whose edge lies at A: 4.58 mₑ in the ab plane and 6800 along c, with a harmonic mean of 6.87. Their density-of-states mass, that of one band with both spins which would hold as many carriers as all their valleys do, is 4.64 mₑ. At the edge's own wavevector, the next band of its spin lies 0.49 eV lower. Among the states within 0.1 eV of the edge, that vertical distance falls to about 0.30 eV. The other spin's edge lies about 2.00 eV lower.", "HSE06 puts the conduction bottom at Γ, so the electrons' masses may differ from these.", "HSE06 puts the valence top at Γ, so the holes' masses may differ from these.", "The remaining notes are on the crystal's structure and ground state.", "The magnetic order is undecided, since the lowest states are too close to rank with confidence."], "on_the_method": {"known_error": "We have no test on magnets or on bands as narrow as its electrons' and holes', whose masses depend strongly on the functional and the U, and whose real carriers often hop as small polarons."}}, "run_times": {"this_property": ["r²SCAN+U single point with band energies, 5 runs (14 atoms, 288 k-points, spin-polarised): from 12 s (bands at 1 k-point) to 29 s (bands at 320 k-points) on 16 vCPUs (AMD EPYC), summing to 97 s.", "BoltzTraP2, band interpolation and Boltzmann transport (14 atoms, 6 bands, 103 irreducible k-points): 6 s on 4 vCPUs (AMD EPYC).", "Together these used 26 vCPU-minutes."]}}